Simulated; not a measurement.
{"formula": "Cd2TeSe", "space_group": "I-42d", "property": "point defect", "of": {"defect": "Te on Cd's site"}, "method": {"name": "DD-RSH-CAM supercell at one k-point, with the atoms held where r²SCAN+rVV10 left them after a search in PBEsol, and corrected for its size", "program": "VASP 6.6.1, with our DFT code for the band gap and the permittivities, and pydefect 0.10.1 for the correction", "known_error": "This sort of defect wasn't checked systematically, but donors' levels deeper than 0.1 eV were 0.4 eV from measured ones on average, and anion vacancies' 0.2 eV."}, "notes": ["Charges from +4 to −2 were calculated, in a supercell of 48 atoms whose images lie 11.8 Å apart. There, at one mean-value k-point, away from Γ, VASP relaxed 27 defect structures with PBEsol, and then, with r²SCAN+rVV10, the best at each charge that the defect held. A relaxation stops, often at its first step in the second functional, once it is predicted to gain under 4 meV more in the first or 8 meV in the second, and that gain is counted. One that runs out of steps may have up to 50 meV left. The size correction (after Kumagai and Oba) uses a static permittivity of 10.3.", "The remaining notes are on the crystal's structure and ground state.", "Without spin–orbit coupling, a narrow gap in r²SCAN+rVV10 of a compound of Sb, Te, Hg or Tl can be too wide as well as too narrow.", "With spin–orbit coupling a gap in r²SCAN+rVV10 is usually too narrow, so it needn't be nearer the real one than the gap without."], "caution": "Some of these results are doubtful; see the notes after them.", "structure": {"cell": {"a": 6.308, "c": 12.609}, "sites": [["Cd", "8d", 0.2721, 0.25, 0.125], ["Te", "4a", 0, 0, 0], ["Se", "4b", 0, 0, 0.5]], "relaxed_in": "r²SCAN+rVV10", "starting_structure": "a calculated one from the Alexandria database"}, "values": {"host_band_gap_eV": 1.88, "stable_charges": [2, 1, 0, -1], "transition_levels": [{"charges": "+2/+1", "above_valence_band_eV": 0.43, "below_conduction_band_eV": 1.46}, {"charges": "+1/0", "above_valence_band_eV": 0.82, "below_conduction_band_eV": 1.06}, {"charges": "0/-1", "above_valence_band_eV": 1.79, "below_conduction_band_eV": 0.1}]}, "ground_state": {"method": "r²SCAN+rVV10", "program": "our DFT code", "energy_above_hull_meV_per_atom": 7, "magnetic_order": "none"}, "notes_on_the_results": {"notes": ["VASP then ran DD-RSH-CAM on five of the defect's structures and on the perfect cell, with the atoms held. Those are the states that were stable in r²SCAN or might become so, and the hybrid hasn't tested any other charge. The valence-band top is the perfect cell's highest level, moved by r²SCAN's step from its k-point to the true top, and the gap of 1.9 eV is DD-RSH-CAM's by our DFT code. These values leave out spin–orbit coupling, which narrows the ground state's gap by 0.19 eV. DD-RSH-CAM's share of exact exchange falls from 100% at short range to 14% at long range, which is the inverse of the crystal's electronic permittivity, and is half way between at 0.4 Å.", "As the Fermi level rises through the gap, the defect's charge goes from +2 to +1, then 0, then −1. (+2/+1) lies 0.43 eV above the valence-band top and 1.46 eV below the conduction-band bottom. (+1/0) lies 0.82 eV above the valence-band top and 1.06 eV below the conduction-band bottom. (0/−1) lies 1.79 eV above the valence-band top and 0.10 eV below the conduction-band bottom.", "Counting from the valence-band top, the study from r²SCAN+rVV10's energies, in HSE06's gap of 1.5 eV, has (+2/+1) at 0.18 eV; (+1/0) at 0.61 eV; (0/−1) at 1.37 eV. That puts (+2/+1) 1.29 eV, (+1/0) 0.85 eV and (0/−1) 0.10 eV below HSE06's conduction-band bottom.", "At a charge of +2, it has 2 Se at 2.76 to 2.83 Å and 2 Te at 2.89 Å, where Cd had 2 Se at 2.65 Å and 2 Te at 2.81 Å. At a charge of +1, with one unpaired electron and 90% of the atoms' spin on two Te, it has 2 Se at 2.74 to 2.78 Å and 2 Te at 2.89 to 3.33 Å, where Cd had 2 Se at 2.65 Å and 2 Te at 2.81 Å, and lies 0.6 Å off the site. At a charge of 0, it has 1 Se at 2.81 Å and 2 Te at 2.87 to 2.89 Å, where Cd had 2 Se at 2.65 Å and 2 Te at 2.81 Å (of which 1 Se is now 3.61 Å away), and lies 1.1 Å off the site. At a charge of −1, with one unpaired electron and 82% of the atoms' spin on two Te, it has 1 Se at 2.72 Å, 1 Cd at 2.93 Å and 2 Te at 3.01 to 3.29 Å, where Cd had 2 Se at 2.65 Å and 2 Te at 2.81 Å (of which 1 Se is now 3.67 Å away), and lies 1.4 Å off the site, and one Se atom has moved 1.1 Å away from the defect's site.", "Places off the site weren't searched at a charge of +4, and so small an ion may lie lower at one. Only the nearest neighbours are listed, so longer bonds may be left out.", "The level (0/−1) lies so near the conduction-band bottom that the charge −1 may not be stable."]}, "run_times": {"this_property": ["Our DFT code, r²SCAN DFPT permittivity and Born charges with their ground state (8 atoms, 5×5×5 k-mesh, 7×7×7 k-mesh for the density and further k-points of its own for the field's response): 1.8 min on 16 vCPUs (AMD EPYC).", "Our DFT code, RPA@r²SCAN dielectric matrix at one q-point with its ground state (8 atoms, 4 k-points, 1,046 empty bands, 150 eV screening cutoff): 41 s on 16 vCPUs (Intel Xeon).", "Our DFT code, DD-RSH-CAM single point (8 atoms, 75 k-points): 79 s on 16 vCPUs (Intel Xeon).", "Our DFT code, r²SCAN single point, 2 runs (8 atoms): 8 s (36 k-points) and 12 s (147 k-points) on 4 vCPUs (AMD EPYC).", "Our DFT code, r²SCAN single point with band energies, 3 runs (8 atoms): from 8 s (75 k-points, bands at 4 k-points) to 13 s (36 k-points, bands at 39 k-points) on 4 vCPUs (AMD EPYC), summing to 30 s.", "Our DFT code, HSE06 single point (8 atoms, 75 k-points): 37 s on 16 vCPUs (AMD EPYC).", "Our DFT code, r²SCAN DFPT Γ-point phonons, permittivity and Born charges with their ground state (8 atoms, 5×5×5 k-mesh, 7×7×7 k-mesh for the density and further k-points of its own for the field's response): 2.1 min on 16 vCPUs (AMD EPYC).", "pydefect, finite-size charge corrections, 29 runs: 2 to 3 s each on 4 vCPUs, summing to 63 s.", "Its runs, timed or not, include those on the perfect crystal, and the semilocal search for the defect's structures."]}}